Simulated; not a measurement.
{"formula": "Ba2BiAlSe5", "space_group": "Cmc2_1", "property": "piezoelectric response", "method": {"name": "r²SCAN+rVV10, from the Berry phases and stresses of strained cells, the Born charges and the vibrations at Γ, at 0 K, with the response to a field in r²SCAN", "program": "dft", "known_error": "In our tests of r²SCAN on three crystals like wurtzite, d₃₃ was 2 to 20% from the measured one, and a soft crystal's coefficients, or those whose electrons' and atoms' parts largely cancel, can be much further off."}, "notes": ["The coefficients are the independent ones of one domain, in Voigt's notation, with x along a and y in the plane of a and b. e is for a held strain, and d for a free crystal. Both change sign in the inverted crystal.", "The values leave out spin–orbit coupling.", "The remaining notes are on the crystal's structure and ground state.", "Without spin–orbit coupling, the gap in r²SCAN+rVV10 of a compound of Pb, Bi or Po can be far wider than the real one, as it is in PbTe and Bi₂Te₃.", "With spin–orbit coupling a gap in r²SCAN+rVV10 is usually too narrow, so it needn't be nearer the real one than the gap without."], "caution": "Some of these results are doubtful; see the notes after them.", "values": {"largest_longitudinal_e_C_per_m2": 0.2, "largest_longitudinal_d_pC_per_N": 8.8, "largest_shear_d_pC_per_N": 14.7, "size_of_hydrostatic_d_pC_per_N": 2.4, "largest_longitudinal_g_mV_m_per_N": 65.2, "largest_thickness_coupling_k2_percent": 0.2, "largest_shear_thickness_coupling_k2_percent": null, "largest_clamped_film_e31f_C_per_m2": 0.4, "largest_harvesting_figure_GPa": 1.2, "e_C_per_m2": {"e15": 0.26, "e24": 0.0, "e31": 0.06, "e32": 0.33, "e33": -0.12}, "d_pC_per_N": {"d15": 7.2, "d24": 0.1, "d31": 1.0, "d32": 10.2, "d33": -8.8}, "elastic_constants_GPa": {"C11": 84.5, "C12": 26.2, "C13": 33.0, "C22": 57.1, "C23": 31.6, "C33": 53.7, "C44": 15.6, "C55": 35.9, "C66": 24.7}}, "structure": {"cell": {"a": 4.224, "b": 18.726, "c": 13.491}, "sites": [["Ba", "4a", 0, 0.1154, 0], ["Ba", "4a", 0, 0.1285, 0.3563], ["Bi", "4a", 0, 0.2039, 0.6538], ["Al", "4a", 0, 0.4461, 0.2657], ["Se", "4a", 0, 0.0299, 0.6722], ["Se", "4a", 0, 0.2911, 0.0091], ["Se", "4a", 0, 0.321, 0.3117], ["Se", "4a", 0, 0.3488, 0.6764], ["Se", "4a", 0, 0.4944, 0.9188]], "relaxed_in": "r²SCAN+rVV10", "starting_structure": "a calculated one from the Alexandria database"}, "ground_state": {"method": "r²SCAN+rVV10", "program": "dft", "energy_above_hull_meV_per_atom": 0, "magnetic_order": "none"}, "notes_on_the_results": {"notes": ["The longitudinal e is largest in size along (x, y, z) = (0.85, 0.00, 0.53), at +0.20 C/m². Of that, +0.21 comes from the electrons with the atoms held, and −0.01 from the atoms' shifts.", "A plate's most nearly longitudinal thickness vibration has a coupling k² of up to 0.2%, with the plate's normal along (x, y, z) = (0.84, 0.00, 0.54). Along it, the static permittivity with the cell held is 23.3, and the stiffness against stretching is 90 GPa. A shear thickness vibration's k² is too unsure to count as a result, since a small error in the forces would change it by more than a quarter.", "In a film that its substrate holds in the plane, the transverse coefficient e₃₁,f, which is the charge on its faces for a stretch in the plane, is up to 0.40 C/m² in size, with the film's normal along c. With that normal, e₃₁,f is +0.40 C/m² for a stretch along (x, y, z) = (0.00, 1.00, 0.00), against +0.13 for one across that. Of the +0.40, −0.04 comes from the electrons with the atoms held, and +0.44 from the atoms' shifts, to which the vibration at 64 cm⁻¹ (56% Se and 30% Ba, by kinetic energy) gives +0.54. The harvesting figure e₃₁,f²/ε is up to 1.2 GPa, with the normal along c, where the film's relative permittivity is 14.7.", "In size, the largest longitudinal d is 8.8 pC/N, along c. The largest voltage coefficient g of a plate with electrodes on its faces, which is d over the free crystal's permittivity, both along its normal, is 65.2 mV m/N, along c. The largest shear coefficient of any cut is 14.7 pC/N in size, with the field along (x, y, z) = (0.00, 0.58, 0.82), and the shear in a plane that contains the field. The hydrostatic coefficient, which is the polarisation that an equal pressure on all sides gives, is 2.4 pC/N in size. For a field along the polar axis, in whichever sense gives the larger result, the least of the three principal strain coefficients is −8.8 pC/N.", "Those oversensitive figures came out as follows: the shear k² 1.7%."]}, "run_times": {"this_property": ["r²SCAN+rVV10 finite-difference Γ-point phonons with their ground state (18 atoms, 40 k-points): 4.5 min on 16 vCPUs (Intel Xeon).", "r²SCAN DFPT permittivity and Born charges with their ground state (18 atoms, 40 k-points, further k-points of its own for the field's response): 81 s on 16 vCPUs (AMD EPYC).", "r²SCAN+rVV10 single point with Berry-phase polarisation, 7 runs (18 atoms, 72 k-points): 23 to 33 s each on 16 vCPUs, summing to 3.2 min.", "Together these used 2.4 vCPU-hours."]}}